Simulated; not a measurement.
{"formula": "Cd4Te3Se", "space_group": "R3m", "property": "point defect", "of": {"defect": "Li on Cd's site", "site": ["Cd", "3a", 0, 0, 0]}, "method": {"name": "DD-RSH-CAM supercell at one k-point, with the atoms held where r²SCAN+rVV10 left them after a search in PBEsol, and corrected for its size", "program": "VASP 6.6.1, with our DFT code for the band gap and the permittivities, and pydefect 0.10.1 for the correction", "known_error": "Four deep acceptors' levels were 0.4 to 1.2 eV deeper than measured."}, "notes": ["Only the nearest neighbours are listed, so longer bonds may be left out.", "A shallow level's depth isn't the hybrid's own, since the model takes its mass and permittivity from the study in r²SCAN.", "The remaining notes are on the crystal's structure and ground state.", "Without spin–orbit coupling, a narrow gap in r²SCAN+rVV10 of a compound of Sb, Te, Hg or Tl can be too wide as well as too narrow.", "With spin–orbit coupling a gap in r²SCAN+rVV10 is usually too narrow, so it needn't be nearer the real one than the gap without."], "caution": "Some of these results are doubtful; see the notes after them.", "values": {"host_band_gap_eV": 1.58, "stable_charges": [0, -1], "transition_levels": [{"charges": "0/-1", "above_valence_band_eV": 0.07, "below_conduction_band_eV": 1.51, "kind": "shallow acceptor"}]}, "structure": {"cell": {"a": 4.536, "c": 44.43}, "sites": [["Cd", "3a", 0, 0, 0], ["Cd", "3a", 0, 0, 0.2473], ["Cd", "3a", 0, 0, 0.4948], ["Cd", "3a", 0, 0, 0.7424], ["Te", "3a", 0, 0, 0.184], ["Te", "3a", 0, 0, 0.4315], ["Te", "3a", 0, 0, 0.9364], ["Se", "3a", 0, 0, 0.6829]], "relaxed_in": "r²SCAN+rVV10", "starting_structure": "a calculated one from the Alexandria database"}, "ground_state": {"method": "r²SCAN+rVV10", "program": "our DFT code", "energy_above_hull_meV_per_atom": 14, "magnetic_order": "none"}, "notes_on_the_results": {"notes": ["Charges from +1 to −1 were calculated, in a supercell of 56 atoms whose images lie 12.0 Å apart. There, at one mean-value k-point, away from Γ, VASP relaxed ten defect structures with PBEsol, and then, with r²SCAN+rVV10, the best at each charge that the defect held. A relaxation stops, often at its first step in the second functional, once it is predicted to gain under 4 meV more in the first or 8 meV in the second, and that gain is counted. One that runs out of steps may have up to 50 meV left. The size correction (after Kumagai and Oba) uses a static permittivity of 10.5 to 10.6 by axis. Of three sites it is on the one that is lowest at a charge of −1, by 0.20 and 0.22 eV in PBEsol. Its other charges were started only there, and on another site its levels may differ. Of the four sites that Cd has, only three were calculated.", "VASP then ran DD-RSH-CAM on three of the defect's structures and on the perfect cell, with the atoms held. Those are the states that were stable in r²SCAN or might become so, and the hybrid hasn't tested any other charge. The valence-band top is the perfect cell's highest level, moved by r²SCAN's step from its k-point to the true top, and the gap of 1.6 eV is DD-RSH-CAM's by our DFT code. These values leave out spin–orbit coupling, which narrows the ground state's gap by 0.26 eV. DD-RSH-CAM's share of exact exchange falls from 100% at short range to 14% at long range, which is the inverse of the crystal's electronic permittivity, and is half way between at 0.4 Å.", "As the Fermi level rises through the gap, the defect's charge goes from 0 to −1. (0/−1) is shallow: no deeper state of its hole was found, and a hydrogen-like model with a calculated band mass of 0.55 free-electron masses binds it by roughly 0.068 eV. No positive state was found to be stable in the gap (though the crossing (+1/−1) lies only 0.03 eV inside the valence band).", "Counting from the valence-band top, the study from r²SCAN+rVV10's energies, in HSE06's gap of 1.2 eV, has (0/−1) shallow, about 0.068 eV from the valence-band top by a hydrogen-like model.", "At a charge of −1, it has 3 Se at 2.68 Å and 1 Te at 2.79 Å, where Cd had 3 Se at 2.72 Å and 1 Te at 2.83 Å.", "In DD-RSH-CAM some of the charge is in a band at a charge of 0, so that state is left out.", "These further numbers aren't settled. A state at a charge of 0 isn't counted, since some of the charge is in a band. If it is counted, then by DD-RSH-CAM's own states, at +1, 0 and −1, (0/−1) lies 0.20 eV above the valence-band top. The energy of so spread a hole depends on the cell. At its one k-point, the perfect crystal's highest filled level lies 0.16 eV below the valence-band top, and the hole gains up to 0.20 eV by exchange with itself.", "The remaining notes are on the crystal's structure and ground state.", "Another structure of this formula, one from the Materials Project in space group Pmm2, lies 6 meV per atom below the crystal."]}, "run_times": {"this_property": ["Our DFT code, r²SCAN DFPT permittivity and Born charges with their ground state (8 atoms, 128 k-points, 432-point k-mesh for the density and further k-points of its own for the field's response): 1.9 min on 16 vCPUs (AMD EPYC).", "Our DFT code, RPA@r²SCAN dielectric matrix at one q-point with its ground state (8 atoms, 4 k-points, 1,101 empty bands, 150 eV screening cutoff): 22 s on 16 vCPUs (AMD EPYC).", "Our DFT code, DD-RSH-CAM single point (8 atoms, 100 k-points): 1.8 min on 16 vCPUs (AMD EPYC).", "Our DFT code, r²SCAN single point, 2 runs (8 atoms): 11 s (49 k-points) and 16 s (128 k-points) on 4 vCPUs (AMD EPYC).", "Our DFT code, r²SCAN single point with band energies, 3 runs (8 atoms, 100 k-points): from 12 s (bands at 3 k-points) to 24 s (bands at 59 k-points) on 4 vCPUs, summing to 59 s.", "Our DFT code, HSE06 single point (8 atoms, 100 k-points): 95 s on 16 vCPUs (AMD EPYC).", "Our DFT code, r²SCAN DFPT Γ-point phonons, permittivity and Born charges with their ground state (8 atoms, 100 k-points, 675-point k-mesh for the density and further k-points of its own for the field's response): 1.9 min on 16 vCPUs (AMD EPYC).", "pydefect, finite-size charge corrections, 11 runs: 2 to 3 s each on 4 vCPUs, summing to 27 s.", "Its runs, timed or not, include those on the perfect crystal, and the semilocal search for the defect's structures."]}}